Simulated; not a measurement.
{"formula": "SiO2", "space_group": "P3_221", "property": "a dopant's or impurity's charge states, levels and formation energy", "of": {"defect": "Be on Si's site"}, "series": ["Guests on Si's site in SiO2 (P3_221)", "Be on Si's site in different crystals"], "results": {"r²SCAN": {"method": {"name": "r²SCAN supercell at one k-point, searched from several starting structures in PBEsol, corrected for its size, and set against HSE06's band edges, with the energies of the states that are stable or nearly so from a larger supercell of 162 atoms", "program": "VASP 6.6.1 for the supercells and the alignment of the band edges, and our DFT code for the host's permittivities, gap in HSE06 and competing phases, with our own scripts for the search, the relaxations and the size correction", "known_error": "As it's run here, against 16 measured levels of s and p elements on a site (12 in Si or Ge), this method was 0.09 eV off on average, or 7% of the gap (34% at worst), where guessing mid-gap is 31% off. That passed our mark. It gave no value for 2 more. The tests of the method as it's run here weren't blind: the calculation, and our rules for which values count, were refined after results on those cases had been seen, though nothing was fitted to them. Localised holes have come out as much as 0.8 eV too deep, which for Zn in Ga₂O₃ was 108% of the measured depth. Formation energies were checked only for 8 interstitial 3d metals in Si, and were 0.43 eV (16%) from measured ones on average, and mostly too low.", "formation_energies": "They are VASP's, all raised by 0.02 eV, which is our DFT code's difference from it on single points at a charge of −2, each with its own elements. That is because VASP's PAW files here are lighter."}, "values": {"host_band_gap_in_HSE06_eV": 7.79, "stable_charges": [0, -1, -2], "further_charges_may_be_stable": true, "transition_levels": [{"charges": "0/-1", "above_valence_band_eV": null, "below_conduction_band_eV": null}, {"charges": "-1/-2", "rests_on": "the carrier's orbital in the distorted cell without it, which avoids self-interaction", "above_valence_band_eV": 4.49, "below_conduction_band_eV": 3.3, "kind": "hole localised at the defect"}], "formation_energy_with_fermi_level_at_valence_band_top_eV": {"0": null, "-1": 6.25, "-2": 10.74}, "formation_energy_with_fermi_level_in_mid_gap_eV": 2.35, "growth_for_these_energies": {"favours_the_defect": "most", "chemical_potentials_from_elements_at_0_K_eV": {"Be": -4.91, "Si": -6.86}, "in_equilibrium_with": ["O₂ gas at 1000 K and 1 bar", "solid Be₂SiO₄ from the Materials Project"]}, "unpaired_electrons": {"0": 2, "-1": 1, "-2": 0}, "capture_of_a_carrier": {"charge_before": -1, "captures": "electron", "zero_phonon_line_eV": 3.3, "relaxation_energy_eV": 1.34, "mean_phonon_energy_meV": 100, "huang_rhys_factor": 13.4, "classical_barrier_to_nonradiative_capture_eV": 0.72, "emission_peak_if_radiative_eV": 1.97, "emission_width_at_300_K_eV": 0.88}}, "bader_charges": {"method": "Bader's partition of r²SCAN's density in our DFT code, on VASP's structures and spins, in units of e. They are usually much smaller than formal charges.", "by_the_cell's_charge": {"+3": {"guest": 1.78, "atom_that_it_replaces": 3.37, "nearest_neighbours": [{"element": "O", "count": 2, "mean_charge": -1.44, "in_the_perfect_crystal": -1.68}]}, "+2": {"guest": 1.76, "atom_that_it_replaces": 3.37, "nearest_neighbours": [{"element": "O", "count": 2, "mean_charge": -1.69, "in_the_perfect_crystal": -1.68}]}, "0": {"guest": 1.77, "atom_that_it_replaces": 3.37, "nearest_neighbours": [{"element": "O", "count": 4, "mean_charge": -1.32, "in_the_perfect_crystal": -1.68}]}, "−2": {"guest": 1.78, "atom_that_it_replaces": 3.37, "nearest_neighbours": [{"element": "O", "count": 4, "mean_charge": -1.67, "in_the_perfect_crystal": -1.68}]}}}, "second_code": {"method": "Our DFT code repeated the stable states in r²SCAN as single points on VASP's structures and spins, with its own PAW files and its own energies of the elements. It then searched each for a lower electronic state, with the spin free and the atoms held. The structures, the band edges, any change in a larger supercell and any hydrogen-like estimate are taken from the first calculation, so those aren't checked. For a localised carrier only the closed shell at its structure was repeated, since its energy is taken from that.", "levels_above_valence_band": {"(−1/−2)": {"VASP_eV": 4.49, "dft_eV": 4.45, "difference_as_percent_of_the_gap": -0.6}}, "formation_energy_from_the_elements_in_mid_gap": {"VASP_eV": 4.29, "dft_eV": 4.31, "difference_as_percent": 0.4}, "search_by_charge": {"+3": "It found no state more than 0.05 eV lower.", "+2": "It found no state more than 0.05 eV lower.", "0": "It found no state more than 0.05 eV lower.", "−2": "It found no state more than 0.05 eV lower."}}}, "HSE06": {"method": {"name": "HSE06 supercell at one k-point, with the atoms relaxed from where r²SCAN left them after a search in PBEsol, and also from where the other hybrid did, and corrected for its size, with r²SCAN's changes of energy in a larger supercell of 162 atoms", "program": "Our DFT code, after the semilocal runs in VASP 6.6.1, with our own scripts for the search, the relaxations and the size correction", "known_error": "As it's run here, against 18 measured levels of s and p elements on a site (13 in Si or Ge), this method was 0.08 eV off on average, or 9% of the gap (36% at worst), and mostly too high, where guessing mid-gap is 32% off. That passed our mark. The tests of the method as it's run here weren't blind: the calculation, and our rules for which values count, were refined after results on those cases had been seen, though nothing was fitted to them. It usually binds a localised hole less deeply than the study in r²SCAN does."}, "values": {"host_band_gap_eV": 7.82, "stable_charges": null, "transition_levels": [{"charges": "+2/0", "above_valence_band_eV": null, "below_conduction_band_eV": null}, {"charges": "0/-1", "above_valence_band_eV": null, "below_conduction_band_eV": null}, {"charges": "-1/-2", "above_valence_band_eV": 3.43, "below_conduction_band_eV": 4.39}], "capture_of_a_carrier": {"charge_before": -1, "captures": "electron", "zero_phonon_line_eV": 4.39, "relaxation_energy_eV": 1.59, "mean_phonon_energy_meV": 98, "huang_rhys_factor": 16.1, "classical_barrier_to_nonradiative_capture_eV": 1.24, "emission_peak_if_radiative_eV": 2.81, "emission_width_at_300_K_eV": 0.95}}}, "DD-RSH-CAM": {"method": {"name": "DD-RSH-CAM supercell at one k-point, with the atoms relaxed from where r²SCAN left them after a search in PBEsol, and also from where the other hybrid did, and corrected for its size, with r²SCAN's changes of energy in a larger supercell of 162 atoms", "program": "Our DFT code, after the semilocal runs in VASP 6.6.1, with our own scripts for the search, the relaxations and the size correction", "known_error": "As it's run here, against 16 measured levels of s and p elements on a site (13 in Si or Ge), this method was 0.10 eV off on average, or 10% of the gap (42% at worst), and mostly too high, where guessing mid-gap is 31% off. That passed our mark. It gave no value for 2 more. The tests of the method as it's run here weren't blind: the calculation, and our rules for which values count, were refined after results on those cases had been seen, though nothing was fitted to them. Localised holes have come out over 1 eV too deep, which for Li in MgO is over 150% of the measured depth."}, "values": {"host_band_gap_eV": 10.96, "stable_charges": null, "transition_levels": [{"charges": "+2/0", "above_valence_band_eV": null, "below_conduction_band_eV": null}, {"charges": "0/-1", "above_valence_band_eV": null, "below_conduction_band_eV": null}, {"charges": "-1/-2", "above_valence_band_eV": 5.77, "below_conduction_band_eV": 5.2}], "capture_of_a_carrier": {"charge_before": -1, "captures": "electron", "zero_phonon_line_eV": 5.2, "relaxation_energy_eV": 1.83, "mean_phonon_energy_meV": 98, "huang_rhys_factor": 18.7, "classical_barrier_to_nonradiative_capture_eV": 1.54, "emission_peak_if_radiative_eV": 3.36, "emission_width_at_300_K_eV": 1.02}}}}, "agreement": "This defect has no settled list of stable charges in HSE06 or DD-RSH-CAM, so the functionals aren't compared on those, or on whether it has donor or acceptor levels. The one level that can be compared is (−1/−2): r²SCAN, HSE06 and DD-RSH-CAM put it 58%, 44% and 53% of the way up their gaps, and differ by 14% of the gap. Levels that aren't settled in r²SCAN, HSE06 and DD-RSH-CAM are left out of this comparison, and may differ more. These results aren't independent: the hybrids start from r²SCAN's structures and spins, or from each other's, and try no other charge, and r²SCAN takes HSE06's band edges.", "formation_energy_from_the_elements_in_mid_gap": {"about": "The guest comes from its element at 0 K, and any atom that it replaces returns to its own, so no compound limits their chemical potentials. The Fermi level is in the middle of HSE06's gap, and each method has its own lowest charge there. The elements have r²SCAN's structures and magnetic orders in each method, but for weak moments and moves worth under 0.05 eV, and any change that r²SCAN found in a larger supercell is added in each. Unless it's noted otherwise, the r²SCAN and rev-vdW-DF2 values are VASP's, shifted by our DFT code's difference from it on single points in r²SCAN. The HSE06 value comes from the same code and supercells as its levels, with no dispersion forces. The rev-vdW-DF2 value comes from single points in VASP on r²SCAN's structures and spins, at each charge within 0.5 eV of the lowest in r²SCAN. HSE06's and rev-vdW-DF2's formation energies haven't been checked against measurements.", "r²SCAN": {"program": "VASP, shifted towards our DFT code", "charge": -1, "energy_eV": 4.31}, "HSE06": {"no_value": "It isn't settled in this method."}, "rev-vdW-DF2": {"no_value": "In r²SCAN the state in mid-gap has a localised carrier that this functional isn't expected to hold, so it wasn't run."}}, "explaining_quantities": {"about": "These are for the first supercell, and the charges that came out stable, except those whose energy is only an estimate. Each functional relaxes from the last one's structure, and stops once it's predicted to gain under 8 meV more (16 in r²SCAN, after its first step), so distances may be a few hundredths of an Å off its own minimum, or still the last one's. One k-point can split bonds that should be equal, by as much as 6% for a soft centre in a narrow gap, and so a splitting of that size doesn't show a real distortion. A guest's move off its site may be false too. Orbitals are Kohn–Sham ones at the supercell's one k-point, which misses the band edges, and count from that functional's own valence-band top with no correction for the cell's charge, so they aren't transition levels. The nearest atoms needn't all be bonded.", "host_band_edges_on_r²SCAN's_structure_with_the_mean_potentials_aligned": {"r²SCAN": {"valence_band_top_eV": 0.0, "conduction_band_bottom_eV": 6.6}, "HSE06": {"valence_band_top_eV": -0.89, "conduction_band_bottom_eV": 6.9}}, "host_static_permittivity_in_r²SCAN_principal_values": [4.4, 4.4, 4.6], "r²SCAN": {"moments_and_shares": "within VASP's atomic spheres", "nearest_atoms_of_the_replaced_atom_Å": {"O": [1.61, 1.61, 1.62, 1.62]}, "by_charge": {"+3": {"is_settled": false, "nearest_atoms_Å": {"O": [1.53, 1.54, 1.88, 1.88]}, "guest_off_its_site_Å": 2.23, "largest_move_of_a_host_atom_Å": 1.67, "the_cell's_moment_μB": 1, "moment_on_the_guest_μB": 0.0, "highest_filled_orbital": {"eV": 0.57, "percent_on_the_guest": 0}, "lowest_empty_orbital": {"eV": 1.89, "percent_on_the_guest": 0}}, "+2": {"is_settled": false, "nearest_atoms_Å": {"O": [1.42, 1.42, 2.51, 2.55]}, "guest_off_its_site_Å": 0.92, "largest_move_of_a_host_atom_Å": 1.4, "the_cell's_moment_μB": 2, "moment_on_the_guest_μB": 0.0, "highest_filled_orbital": {"eV": 1.01, "percent_on_the_guest": 0}, "lowest_empty_orbital": {"eV": 4.16, "percent_on_the_guest": 0}}, "0": {"is_settled": false, "nearest_atoms_Å": {"O": [1.58, 1.59, 1.6, 1.6]}, "guest_off_its_site_Å": 0.06, "largest_move_of_a_host_atom_Å": 0.21, "the_cell's_moment_μB": 2, "moment_on_the_guest_μB": -0.03, "highest_filled_orbital": {"eV": 0.41, "percent_on_the_guest": 0}, "lowest_empty_orbital": {"eV": 0.92, "percent_on_the_guest": 0}}, "-1": {"nearest_atoms_Å": {"O": [1.56, 1.57, 1.57, 1.78]}, "guest_off_its_site_Å": 0.16, "largest_move_of_a_host_atom_Å": 0.15, "percent_of_the_trapped_carrier_on_the_guest": 0}, "-2": {"nearest_atoms_Å": {"O": [1.61, 1.62, 1.63, 1.63]}, "guest_off_its_site_Å": 0.07, "largest_move_of_a_host_atom_Å": 0.15, "the_cell's_moment_μB": 0, "highest_filled_orbital": {"eV": 1.98, "percent_on_the_guest": 0}, "lowest_empty_orbital": {"eV": 7.29, "percent_on_the_guest": 0}}}}, "HSE06": {"moments_and_shares": "Hirshfeld's and Voronoi's, in our DFT code", "nearest_atoms_of_the_replaced_atom_Å": {"O": [1.61, 1.61, 1.61, 1.61]}, "by_charge": {"+3": {"is_settled": false, "nearest_atoms_Å": {"O": [1.52, 1.53, 1.88, 1.89]}, "guest_off_its_site_Å": 2.22, "largest_move_of_a_host_atom_Å": 1.65, "the_cell's_moment_μB": 1, "moment_on_the_guest_μB": 0.0, "highest_filled_orbital": {"eV": 0.71, "percent_on_the_guest": 2}, "lowest_empty_orbital": {"eV": 3.07, "percent_on_the_guest": 1}}, "+2": {"is_settled": false, "nearest_atoms_Å": {"O": [1.42, 1.42, 2.51, 2.55]}, "guest_off_its_site_Å": 0.93, "largest_move_of_a_host_atom_Å": 1.42, "the_cell's_moment_μB": 2, "moment_on_the_guest_μB": 0.01, "highest_filled_orbital": {"eV": 1.05, "percent_on_the_guest": 0}, "lowest_empty_orbital": {"eV": 6.11, "percent_on_the_guest": 2}}, "0": {"is_settled": false, "nearest_atoms_Å": {"O": [1.55, 1.56, 1.57, 1.58]}, "guest_off_its_site_Å": 0.06, "largest_move_of_a_host_atom_Å": 0.27, "the_cell's_moment_μB": 2, "moment_on_the_guest_μB": 0.02, "highest_filled_orbital": {"eV": 0.42, "percent_on_the_guest": 2}, "lowest_empty_orbital": {"eV": 2.53, "percent_on_the_guest": 1}}, "-1": {"is_settled": false, "nearest_atoms_Å": {"O": [1.55, 1.56, 1.62, 1.65]}, "guest_off_its_site_Å": 0.2, "largest_move_of_a_host_atom_Å": 0.33, "the_cell's_moment_μB": 1, "moment_on_the_guest_μB": 0.01, "highest_filled_orbital": {"eV": 1.34, "percent_on_the_guest": 1}, "lowest_empty_orbital": {"eV": 3.19, "percent_on_the_guest": 1}}, "-2": {"is_settled": false, "no_atom_moved_in_this_functional": true, "nearest_atoms_Å": {"O": [1.61, 1.61, 1.62, 1.63]}, "guest_off_its_site_Å": 0.07, "largest_move_of_a_host_atom_Å": 0.15, "the_cell's_moment_μB": 0, "highest_filled_orbital": {"eV": 2.0, "percent_on_the_guest": 1}, "lowest_empty_orbital": {"eV": 8.5, "percent_on_the_guest": 0}}}}, "DD-RSH-CAM": {"moments_and_shares": "Hirshfeld's and Voronoi's, in our DFT code", "nearest_atoms_of_the_replaced_atom_Å": {"O": [1.59, 1.59, 1.59, 1.59]}, "by_charge": {"+4": {"is_settled": false, "nearest_atoms_Å": {"O": [1.66, 1.66, 1.67, 1.67]}, "guest_off_its_site_Å": 2.54, "largest_move_of_a_host_atom_Å": 1.53, "the_cell's_moment_μB": 0, "highest_filled_orbital": {"eV": 0.35, "percent_on_the_guest": 0}, "lowest_empty_orbital": {"eV": 11.27, "percent_on_the_guest": 3}}, "+3": {"is_settled": false, "nearest_atoms_Å": {"O": [1.45, 1.65, 1.76, 1.84]}, "guest_off_its_site_Å": 2.36, "largest_move_of_a_host_atom_Å": 1.57, "the_cell's_moment_μB": 1, "moment_on_the_guest_μB": -0.01, "highest_filled_orbital": {"eV": 1.12, "percent_on_the_guest": 2}, "lowest_empty_orbital": {"eV": 7.42, "percent_on_the_guest": 2}}, "+2": {"is_settled": false, "nearest_atoms_Å": {"O": [1.4, 1.4, 2.52, 2.58]}, "guest_off_its_site_Å": 0.95, "largest_move_of_a_host_atom_Å": 1.47, "the_cell's_moment_μB": 2, "moment_on_the_guest_μB": 0.01, "highest_filled_orbital": {"eV": 0.66, "percent_on_the_guest": 1}, "lowest_empty_orbital": {"eV": 10.59, "percent_on_the_guest": 3}}, "0": {"is_settled": false, "nearest_atoms_Å": {"O": [1.49, 1.49, 1.72, 1.73]}, "guest_off_its_site_Å": 0.14, "largest_move_of_a_host_atom_Å": 0.16, "the_cell's_moment_μB": 2, "moment_on_the_guest_μB": 0.03, "highest_filled_orbital": {"eV": 0.79, "percent_on_the_guest": 2}, "lowest_empty_orbital": {"eV": 6.87, "percent_on_the_guest": 2}}, "-1": {"is_settled": false, "nearest_atoms_Å": {"O": [1.53, 1.53, 1.53, 1.95]}, "guest_off_its_site_Å": 0.31, "largest_move_of_a_host_atom_Å": 0.15, "the_cell's_moment_μB": 1, "moment_on_the_guest_μB": 0.01, "highest_filled_orbital": {"eV": 1.39, "percent_on_the_guest": 1}, "lowest_empty_orbital": {"eV": 7.53, "percent_on_the_guest": 1}}, "-2": {"is_settled": false, "nearest_atoms_Å": {"O": [1.59, 1.59, 1.6, 1.61]}, "guest_off_its_site_Å": 0.07, "largest_move_of_a_host_atom_Å": 0.15, "the_cell's_moment_μB": 0, "highest_filled_orbital": {"eV": 2.19, "percent_on_the_guest": 1}, "lowest_empty_orbital": {"eV": 11.65, "percent_on_the_guest": 0}}}}}, "structure": {"host": {"relaxed_in": "r²SCAN", "relaxed_by": "our DFT code", "cell": {"a": 4.92, "c": 5.416}, "sites": [["Si", "3a", 0.4689, 0, "2/3"], ["O", "6c", 0.1439, 0.7308, 0.5489]], "starting_structure": "a measured one from the Crystallography Open Database"}, "defect_in_r²SCAN": {"supercell_vectors_Å": [[-4.92, -8.521, 0.0], [-9.839, 0.0, 0.0], [0.0, 0.0, -10.832]], "the_16_nearest_atoms_from_the_guest_by_charge_Å": {"+3, not settled": [["O", -0.86, 0.57, -1.13], ["O", -0.88, -0.58, 1.12], ["O", 1.45, 1.0, 0.66], ["O", 1.45, -1.01, -0.65], ["Si", 2.59, 0.0, 0.0], ["Si", -0.77, 2.02, -1.84], ["Si", -0.76, -2.02, 1.84], ["O", -2.9, -0.65, 0.27], ["O", -2.92, 0.11, -0.64], ["Si", 1.61, 2.22, 1.8], ["Si", 1.61, -2.22, -1.8], ["O", 0.65, -1.88, 2.62], ["O", 0.64, 1.9, -2.62], ["O", -0.71, -3.18, 0.72], ["O", -0.72, 3.18, -0.72], ["O", 0.68, -1.8, -3.03]], "+2, not settled": [["O", 0.0, -0.64, 1.27], ["O", 0.02, 0.63, -1.27], ["O", -2.47, -0.33, -0.3], ["O", -2.43, 0.59, 0.51], ["Si", 0.5, -2.02, 1.85], ["Si", 0.5, 2.01, -1.86], ["O", 0.63, -3.12, 0.67], ["O", 0.62, 3.12, -0.69], ["O", 3.01, 1.13, 0.62], ["O", 3.03, -1.16, -0.61], ["O", 1.95, -1.8, 2.55], ["O", 1.95, 1.79, -2.55], ["O", 1.98, -1.78, -2.94], ["O", 1.98, 1.77, 2.94], ["Si", 3.97, -0.01, 0.0], ["O", -0.49, 2.59, -3.0]], "0, not settled": [["O", -0.91, -1.13, -0.62], ["O", 0.87, -0.64, 1.17], ["O", 0.87, 0.79, -1.08], ["O", -0.89, 1.21, 0.55], ["Si", -0.93, -2.23, -1.81], ["Si", 1.48, -1.99, 1.78], ["Si", -0.91, 2.33, 1.76], ["Si", 1.47, 2.1, -1.82], ["O", 0.52, -2.48, -2.47], ["O", 1.57, -3.12, 0.62], ["O", 0.53, 2.55, 2.42], ["O", -1.96, -1.71, 2.45], ["O", 1.56, 3.22, -0.67], ["O", -1.97, 1.8, -2.5], ["O", -1.94, 1.76, 2.88], ["O", 0.5, -2.52, 2.96]], "-1": [["O", -0.99, 1.1, 0.51], ["O", 0.86, 0.39, -1.26], ["O", 0.76, -0.77, 1.14], ["O", -1.06, -1.3, -0.61], ["Si", 1.39, 1.75, -1.81], ["Si", -1.03, 2.09, 1.72], ["Si", 1.36, -2.08, 1.74], ["Si", -1.04, -2.44, -1.81], ["O", 1.51, 2.93, -0.68], ["O", 0.41, 2.38, 2.42], ["O", -2.04, 1.63, -2.49], ["O", 1.46, -3.25, 0.6], ["O", 0.41, -2.65, -2.46], ["O", -2.05, -1.98, 2.44], ["O", 0.46, 2.38, -3.01], ["O", -2.01, 1.61, 2.95]], "-2": [["O", -0.92, -1.22, -0.51], ["O", -0.92, 1.22, 0.52], ["O", 0.95, 0.5, -1.23], ["O", 0.94, -0.5, 1.24], ["Si", 1.48, 1.86, -1.75], ["Si", -0.94, -2.23, -1.7], ["Si", -0.94, 2.23, 1.7], ["Si", 1.48, -1.86, 1.76], ["O", 1.59, -3.04, 0.62], ["O", 1.6, 3.04, -0.62], ["O", 0.5, -2.52, -2.43], ["O", 0.5, 2.52, 2.44], ["O", -1.95, 1.81, -2.47], ["O", -1.95, -1.81, 2.47], ["O", 0.56, 2.51, -2.96], ["O", 0.56, -2.51, 2.97]]}}}, "notes": {"on all the methods": ["Charges from +4 to −2 were calculated, in a supercell of 72 atoms whose images lie 9.8 Å apart. There, at one mean-value k-point, away from Γ, VASP relaxed 88 defect structures with PBEsol, and then, with r²SCAN, the best at each charge that the defect held. A relaxation stops, often at its first step in the second functional, once it is predicted to gain under 4 meV more in the first or 8 meV in the second (16 after its first step), and that gain is counted. One that runs out of steps may have up to 50 meV left. The size correction (after Kumagai and Oba) uses a static permittivity of 4.4 to 4.6 by axis. Of the structures in PBEsol, 36 began from random distortions, at charges of +3, +2, +1, 0 and −2, and 24 of these came to no usable end. Where PBEsol left other forms near the best there, the lowest few were relaxed in r²SCAN too. Last, ten in PBEsol began from the best structure of a nearby charge, which led to a lower state at a charge of +2. That stage, with its finds carried to nearby charges, lowered the first supercell's own state by 0.37 eV at +2. Since the first supercell's size can decide between close structures, one more of them, at a charge of +2, was relaxed in r²SCAN in a larger one too. No clearly lower state came of that.", "At a charge of +3 it has moved so far that it is really an interstitial beside a vacancy.", "At a charge of +3 and +2 the larger supercell changed the energy by far more than is usual, so the two cells may have relaxed to different structures, and the energies and levels there are less sure.", "Only the nearest neighbours are listed, so longer bonds may be left out.", "Every value leaves out spin–orbit coupling, which in r²SCAN hardly changes the host's gap.", "The host was relaxed with its symmetry kept. On a coarser k-mesh that both codes took, VASP's gap with the supercell's PAW files differs from our DFT code's in HSE06 by −0.005 eV (−0.1%), and in DD-RSH-CAM by −0.001 eV (+0.0%).", "DD-RSH-CAM's share of exact exchange comes from the electronic permittivity in r²SCAN, and wasn't made self-consistent. Fitted to the screening in the random-phase approximation on r²SCAN's bands, its inverse range is 1.42 Å⁻¹.", "The search can still miss a lower structure. In 91 settled defects of a random sample, twelve further random starting structures at each charge that they held lowered the least energy at some Fermi level by over 0.1 eV in 11, in r²SCAN's first supercell. The median of those falls was 0.4 eV (17% of the gap), and the largest 1.9 eV. Counting unstable charges too, 27 of 424 states fell by over 0.1 eV. This record's values include no such further random structures.", "At a charge of +2, the search's last stage replaced its earlier state, for a gain of under 0.5 eV. That earlier state could still be the lower in a larger supercell or a hybrid.", "To scale any error here, 0.1 eV is 1.3% of this crystal's gap in HSE06. The tests and other runs of ours that the methods' notes cite mostly used earlier builds of the programs."], "on r²SCAN": ["Aligned by the mean electrostatic potential, HSE06's valence-band top lies 0.89 eV below r²SCAN's, and its conduction-band bottom 0.30 eV above r²SCAN's, whose gap is 6.60 eV with the supercell's settings. Unless it is said below, a deep level stays put while those edges move, so its depth changes by that edge's shift.", "With r²SCAN, VASP also relaxed the states that are stable or nearly so in a larger supercell, of 162 atoms whose images lie 13.8 Å apart, and corrected them likewise. That changed their energies by +0.87 eV at +3, +0.84 eV at +2, +0.01 eV at +1, −0.06 eV at 0, 0.00 eV at −1 with the hole trapped and +0.07 eV at −2. The results include those changes, while the structures and the relaxation that follows a capture are the first cell's. Any other charge takes the change of the nearest one that was repeated without a trapped carrier. Counting from the valence-band top, the first cell alone gave (+3/+2) at 0.45 eV; (+2/−1) unsettled at 1.55 eV; (−1/−2) at 4.42 eV. Not all of that is settled. A still larger cell might move (+2/0) by up to as much again, either way.", "At the level (−1/−2) the hole is localised on a single O (one with 1 Be and 1 Si neighbours). Its energy is taken from the orbital that it empties, in the distorted cell with that orbital filled, since r²SCAN would spread it out, and moves with the valence-band top from r²SCAN to HSE06.", "At a charge of −2, it has 4 O at 1.62 Å, where Si had 4 O at 1.61 Å. At a charge of 0, with two unpaired electrons and 85% of the atoms' spin on four O, it has 4 O at 1.58 to 1.60 Å, where Si had 4 O at 1.61 Å. At a charge of +2, with two unpaired electrons and 99% of the atoms' spin on two O, it has 2 O at 1.42 Å, where Si had 4 O at 1.61 Å (of which 2 O are now 2.51 to 2.55 Å away), and lies 0.9 Å off the site, and 2 Si atoms have moved 1.4 Å away from the defect's site, and two O have formed a bond of 1.22 Å. At a charge of +3, with one unpaired electron and 82% of the atoms' spin on two O, it has 2 O at 1.54 Å, where Si had 4 O at 1.61 Å (of which 2 O are now 2.99 Å away), and lies 2.2 Å off the site, and one O atom has moved 1.7 Å off its site, and two O have formed a bond of 1.19 Å. At a charge of −1 the defect has the localised hole. 82% of its orbital is on one O, with 8% on another O nearby. The first O's bond to Si, of 1.56 Å, lengthens by 0.10 Å, and its bond to Be, of 1.61 Å, lengthens by 0.17 Å.", "At a charge of −1 the defect can capture an electron from the conduction-band bottom, which frees 3.30 eV. The atoms then move, by 1.7 amu^½ Å in mass-weighted distance, and give 1.34 eV to phonons, so the emission peaks at 1.97 eV. Of that relaxation, 0.40 eV is the correction for the cell's size, mostly for the ions' polarisation beyond it. The motion and its forces are only those within the cell. By the forces that set off that motion, the phonons' mean energy is 100 meV, and so the Huang–Rhys factor is 13. That makes the band 0.86 eV wide at half its height in the cold, and 0.88 eV at 300 K. The two states' parabolas cross 0.72 eV up, which is the classical barrier to capture without light. Any error in HSE06's gap passes into these energies. Stiff modes rule the phonons' mean energy, so the Huang–Rhys factor is a lower bound. In our tests of an earlier version of this method in GaN, emission peaks were 0.15 to 0.9 eV too low, or 4 to 26% of its gap.", "At a charge of +3 the last hole lies on the host, is repelled by the defect, and is bound by less than the valence-band top moves from r²SCAN to HSE06, so that charge isn't counted. At a charge of 0 the second hole comes out 2.95 eV less deep than the first, but from plain r²SCAN, which tends to spread such carriers. So that charge may well lie lower, and its energy and levels aren't settled. By this method a hole also traps itself in the perfect crystal, by 0.68 eV, so no more than the rest of its depth binds it to the defect. Whether a charge more positive than 0 is stable isn't known, since that turns on an energy that this method can't give.", "These numbers aren't settled, and are only for information. With the Fermi level at the valence-band top, the formation energy came out at 3.08 eV at a charge of +4, 2.02 eV at +3, 2.44 eV at +2, 3.88 eV at +1 and 4.71 eV at 0. Counted from the valence-band top, the runs put the level (+3/+2) at 0.41 eV, the level (+2/0) at 1.14 eV and the level (0/−1) at 1.53 eV.", "O₂ is taken as no richer than at 1000 K and 1 bar, and all else is at 0 K. With the Fermi level less than 2.42 eV below the conduction-band bottom its energy is below zero, so it would form until it had pushed the Fermi level back.", "The size correction reaches 1.9 eV in the first supercell, so the energy at a charge of −2 is less sure. HSE06 often makes so wide a gap too narrow, by a few tenths of an eV or, in the widest, by over 2 eV, so levels may lie further from one edge or both than is given, and one just inside the true gap may be missed. The edges' error also passes into the formation energies of charged states, and of those with a shallow or localised carrier.", "The chemical potentials rest on energies at 0 K in r²SCAN, by our DFT code, of the elements, the host and any competing phases, each relaxed within its symmetry and searched for lower magnetic states in small cells. Those phases were picked from lists of known and predicted crystals by earlier calculations and learned potentials' estimates, so one may have been missed. Unmeasured cells that seem to be only the host with a little of the guest weren't counted.", "Between the charges +3 and +2 this Be's Bader charge changes by only 0.02 e, so the carriers that make that difference probably lie mostly on the host's atoms.", "Between the charges +2 and 0 this Be's Bader charge changes by only 0.01 e, so the carriers that make that difference probably lie mostly on the host's atoms.", "Between the charges 0 and −2 this Be's Bader charge changes by only 0.01 e, so the carriers that make that difference probably lie mostly on the host's atoms."], "on HSE06": ["Our DFT code then relaxed the perfect cell and eleven of the defect's structures in HSE06, on the same lattice. The perfect cell's atoms moved by up to 0.02 Å, which gained 0.04 eV, and the defect's structures were given the same moves beforehand. The valence-band top and the gap of 7.82 eV are HSE06's by our DFT code for the crystal's own cell, whose atoms were relaxed likewise, but on a k-mesh and with its symmetry kept. That widened the gap by 0.03 eV.", "The study in r²SCAN has these doubts. At a charge of +3 the last hole lies on the host, is repelled by the defect, and is bound by less than the valence-band top moves from r²SCAN to HSE06, so that charge isn't counted. At a charge of 0 the second hole comes out 2.95 eV less deep than the first, but from plain r²SCAN, which tends to spread such carriers. So that charge may well lie lower, and its energy and levels aren't settled. By this method a hole also traps itself in the perfect crystal, by 0.68 eV, so no more than the rest of its depth binds it to the defect. Whether a charge more positive than 0 is stable isn't known, since that turns on an energy that this method can't give. The hybrid started only from its structures and what those became in the other hybrid, so a level beside a charge of 0 isn't settled here either.", "A charge of +3 isn't counted, since in r²SCAN the last carrier at +3 lies on the host, and is repelled by the defect.", "At each structure's end our DFT code searched for a lower electronic state, with the net spin free. The atoms were held in that search, so it can miss a state that is lower only once they have moved. For the states that count it found none more than 0.03 eV lower.", "At a charge of +3 the defect was also relaxed from the structure and spin that it has in DD-RSH-CAM, which gave no clearly lower state that it holds tightly. At a charge of 0 the defect was also relaxed from the structure and spin that it has in DD-RSH-CAM, which gave no clearly lower state that it holds tightly. At a charge of −1 the defect was also relaxed from the structure and spin that it has in DD-RSH-CAM, which gave no clearly lower state that it holds tightly.", "With r²SCAN, VASP also relaxed the states that are stable or nearly so in a larger supercell, of 162 atoms whose images lie 13.8 Å apart, and corrected them likewise. That changed their energies by +0.87 eV at +3, +0.84 eV at +2, +0.01 eV at +1, −0.06 eV at 0, 0.00 eV at −1 and +0.07 eV at −2. HSE06 wasn't run in that cell, and its energies at those charges are given the same changes. A still larger cell might move a level by up to as much again, either way. Any other charge takes the change of the nearest one that was repeated without a trapped carrier. Where its own hole is spread and not trapped, that state takes the change of the one without it.", "As the Fermi level rises through the gap, the defect's charge seems to go from +3 to +2, then 0, then −1, then −2. (+3/+2) isn't settled, and came out 0.17 eV above the valence-band top and 7.65 eV below the conduction-band bottom. (+2/0) isn't settled, and came out 1.51 eV above the valence-band top and 6.31 eV below the conduction-band bottom. It takes more than one electron at once (negative U), and there the charge +1 lies 0.92 eV higher. (0/−1) isn't settled, and came out 2.22 eV above the valence-band top and 5.60 eV below the conduction-band bottom. (−1/−2) lies 3.43 eV above the valence-band top and 4.39 eV below the conduction-band bottom.", "Counting from the valence-band top, the study from r²SCAN's energies, in HSE06's gap of 7.79 eV on r²SCAN's structure, has (+3/+2) at 0.41 eV; (+2/0) at 1.14 eV; (0/−1) unsettled at 1.53 eV; (−1/−2) at 4.49 eV. That study's energy at a charge of −1 isn't plain r²SCAN's, whose self-interaction tends to spread a carrier. The trapped hole's energy is taken from its orbital, as calculated in the same structure without that carrier. Not all of that study's levels are settled.", "At a charge of −2, it has 4 O at 1.62 Å, where Si had 4 O at 1.61 Å. At a charge of −1, with one unpaired electron and 89% of the atoms' spin on two O, it has 4 O at 1.55 to 1.65 Å, where Si had 4 O at 1.61 Å. At a charge of 0, with two unpaired electrons and 89% of the atoms' spin on four O, it has 4 O at 1.55 to 1.58 Å, where Si had 4 O at 1.61 Å. At a charge of +2, with two unpaired electrons and 98% of the atoms' spin on two O, it has 2 O at 1.42 Å, where Si had 4 O at 1.61 Å (of which 2 O are now 2.51 to 2.55 Å away), and lies 0.9 Å off the site, and 2 Si atoms have moved 1.4 Å away from the defect's site, and two O have formed a bond of 1.20 Å. At a charge of +3, with one unpaired electron and 84% of the atoms' spin on two O, it has 2 O at 1.53 Å, where Si had 4 O at 1.61 Å (of which 2 O are now 2.98 Å away), and lies 2.2 Å off the site, and one O atom has moved 1.7 Å off its site, and two O have formed a bond of 1.15 Å.", "At a charge of +4 it can rearrange, but the best such structure that was found misses being stable by 0.77 eV where it comes nearest: it has 4 O at 1.69 Å, where Si had 4 O at 1.61 Å (of which 2 O are now 2.46 Å away), and lies 2.5 Å off the site, and 2 O atoms have moved 1.4 to 1.5 Å towards the defect's site, and two O have formed a bond of 1.28 Å.", "The defect's own relaxation in HSE06 gained 0.14 eV at +4, 0.05 eV at +3, 0.06 eV at +2, 0.26 eV at +1, 0.14 eV at 0, 0.09 eV at −1 and 0.00 eV at −2. With self-interaction taken out, the study in r²SCAN traps a hole 4.49 eV from the valence-band top, at a charge of −1. Methods can differ by half an eV or more on such a carrier, even on one structure.", "At a charge of −1 the defect can capture an electron from the conduction-band bottom, which frees 4.39 eV. The atoms then move, by 3.1 amu^½ Å in mass-weighted distance, and give 1.59 eV to phonons, so the emission peaks at 2.81 eV. Of that relaxation, 0.41 eV is the correction for the cell's size, mostly for the ions' polarisation beyond it. The motion and its forces are only those within the cell. By the forces that set off that motion, the phonons' mean energy is 98 meV, and so the Huang–Rhys factor is 16. That makes the band 0.93 eV wide at half its height in the cold, and 0.95 eV at 300 K. The two states' parabolas cross 1.2 eV up, which is the classical barrier to capture without light. Any error in HSE06's gap passes into these energies. Stiff modes rule the phonons' mean energy, so the Huang–Rhys factor is a lower bound. This hybrid's light, as it's calculated here, wasn't checked against measurement.", "That near the valence-band top, and at so high a charge, (+3/+2) may not lie in the gap at all, given the error of the correction for the cell's size.", "HSE06 often makes so wide a gap too narrow, by a few tenths of an eV or, in the widest, by over 2 eV, so levels may lie further from one edge or both than is given, and one just inside the true gap may be missed.", "The search can miss holes that are trapped on separate anions, and the hybrid was given a further start for them only where its notes say so, on one choice of atoms. So a state with several holes may lie lower than any here, by some tenths of an eV or more, which would move or add levels on the valence band's side.", "At a charge of +2, some of the holes are in a bond between the host's own O atoms. In HSE06 the lowest such bond that we found in the perfect crystal, calculated likewise, has its own level (+2/0) 0.93 eV below the valence-band top."], "on DD-RSH-CAM": ["Our DFT code then relaxed the perfect cell and eleven of the defect's structures in DD-RSH-CAM, on the same lattice. The perfect cell's atoms moved by up to 0.10 Å, which gained 1.10 eV, and the defect's structures were given the same moves beforehand. The valence-band top and the gap of 10.96 eV are DD-RSH-CAM's by our DFT code for the crystal's own cell, whose atoms were relaxed likewise, but on a k-mesh and with its symmetry kept. That widened the gap by 0.13 eV. DD-RSH-CAM's share of exact exchange falls from 100% at short range to 42% at long range, which is the inverse of the crystal's electronic permittivity, and is half way between at 0.3 Å.", "The study in r²SCAN has these doubts. At a charge of +3 the last hole lies on the host, is repelled by the defect, and is bound by less than the valence-band top moves from r²SCAN to HSE06, so that charge isn't counted. At a charge of 0 the second hole comes out 2.95 eV less deep than the first, but from plain r²SCAN, which tends to spread such carriers. So that charge may well lie lower, and its energy and levels aren't settled. By this method a hole also traps itself in the perfect crystal, by 0.68 eV, so no more than the rest of its depth binds it to the defect. Whether a charge more positive than 0 is stable isn't known, since that turns on an energy that this method can't give. The hybrid started only from its structures and what those became in the other hybrid, so a level beside a charge of 0 isn't settled here either.", "A charge of +4 or +3 isn't counted, since in r²SCAN the last carrier at +3 lies on the host, and is repelled by the defect.", "At each structure's end our DFT code searched for a lower electronic state, with the net spin free. The atoms were held in that search, so it can miss a state that is lower only once they have moved. For the states that count it found none more than 0.03 eV lower.", "At a charge of +3 the defect was also relaxed from the structure and spin that it has in HSE06, which gave no clearly lower state that it holds tightly. At a charge of 0 the defect was also relaxed from the structure and spin that it has in HSE06, which gave no clearly lower state that it holds tightly. At a charge of −1 the defect was also relaxed from the structure and spin that it has in HSE06, which gave no clearly lower state that it holds tightly.", "With r²SCAN, VASP also relaxed the states that are stable or nearly so in a larger supercell, of 162 atoms whose images lie 13.8 Å apart, and corrected them likewise. That changed their energies by +0.87 eV at +3, +0.84 eV at +2, +0.01 eV at +1, −0.06 eV at 0, 0.00 eV at −1 and +0.07 eV at −2. DD-RSH-CAM wasn't run in that cell, and its energies at those charges are given the same changes. A still larger cell might move a level by up to as much again, either way. Any other charge takes the change of the nearest one that was repeated without a trapped carrier. Where its own hole is spread and not trapped, that state takes the change of the one without it.", "As the Fermi level rises through the gap, the defect's charge seems to go from +4 to +3, then +2, then 0, then −1, then −2. (+4/+3) isn't settled, and came out 0.86 eV above the valence-band top and 10.10 eV below the conduction-band bottom. (+3/+2) isn't settled, and came out 2.20 eV above the valence-band top and 8.76 eV below the conduction-band bottom. (+2/0) isn't settled, and came out 3.42 eV above the valence-band top and 7.54 eV below the conduction-band bottom. It takes more than one electron at once (negative U), and there the charge +1 lies 0.57 eV higher. (0/−1) isn't settled, and came out 4.49 eV above the valence-band top and 6.47 eV below the conduction-band bottom. (−1/−2) lies 5.77 eV above the valence-band top and 5.20 eV below the conduction-band bottom.", "Counting from the valence-band top, the study from r²SCAN's energies, in HSE06's gap of 7.8 eV, has (+3/+2) at 0.41 eV; (+2/0) at 1.14 eV; (0/−1) unsettled at 1.53 eV; (−1/−2) at 4.49 eV. That puts (+3/+2) 7.38 eV, (+2/0) 6.65 eV and (−1/−2) 3.30 eV below HSE06's conduction-band bottom. That study's energy at a charge of −1 isn't plain r²SCAN's, whose self-interaction tends to spread a carrier. The trapped hole's energy is taken from its orbital, as calculated in the same structure without that carrier. Not all of that study's levels are settled.", "At a charge of −2, it has 4 O at 1.60 Å, where Si had 4 O at 1.59 Å. At a charge of −1, with one unpaired electron and 88% of the atoms' spin on one O, it has 3 O at 1.53 Å, where Si had 4 O at 1.59 Å (of which 1 O is now 1.95 Å away), and lies 0.3 Å off the site. At a charge of 0, with two unpaired electrons and 87% of the atoms' spin on two O, it has 4 O at 1.49 to 1.73 Å, where Si had 4 O at 1.59 Å. At a charge of +2, with two unpaired electrons and 99% of the atoms' spin on two O, it has 2 O at 1.40 Å, where Si had 4 O at 1.59 Å (of which 2 O are now 2.52 to 2.58 Å away), and lies 0.9 Å off the site, and 2 Si atoms have moved 1.5 Å away from the defect's site, and two O have formed a bond of 1.16 Å. At a charge of +3, with one unpaired electron and 96% of the atoms' spin on three O, it has 3 O at 1.45 to 1.76 Å, where Si had 4 O at 1.59 Å (of which 2 O are now 3.49 to 3.63 Å away), and lies 2.4 Å off the site, and 2 O atoms have moved 1.2 to 1.6 Å off their sites, and two O have formed a bond of 1.16 Å.", "The defect's own relaxation in DD-RSH-CAM gained 1.55 eV at +4, 1.83 eV at +3, 0.72 eV at +2, 0.87 eV at +1, 0.84 eV at 0, 0.83 eV at −1 and 0.02 eV at −2. With self-interaction taken out, the study in r²SCAN traps a hole 4.49 eV from the valence-band top, at a charge of −1. Methods can differ by half an eV or more on such a carrier, even on one structure.", "At a charge of −1 the defect can capture an electron from the conduction-band bottom, which frees 5.20 eV. The atoms then move, by 1.9 amu^½ Å in mass-weighted distance, and give 1.83 eV to phonons, so the emission peaks at 3.36 eV. Of that relaxation, 0.41 eV is the correction for the cell's size, mostly for the ions' polarisation beyond it. The motion and its forces are only those within the cell. By the forces that set off that motion, the phonons' mean energy is 98 meV, and so the Huang–Rhys factor is 19. That makes the band 1.00 eV wide at half its height in the cold, and 1.02 eV at 300 K. The two states' parabolas cross 1.5 eV up, which is the classical barrier to capture without light. Any error in DD-RSH-CAM's gap passes into these energies. Stiff modes rule the phonons' mean energy, so the Huang–Rhys factor is a lower bound. This hybrid's light, as it's calculated here, wasn't checked against measurement.", "In our tests on oxides of Zn, Cd or main-group metals, DD-RSH-CAM's gap was usually wider than the measured one, in nine of them by 0.7 eV on average. So this gap may be too wide, and levels may lie nearer one edge or both than is given.", "The search can miss holes that are trapped on separate anions, and the hybrid was given a further start for them only where its notes say so, on one choice of atoms. So a state with several holes may lie lower than any here, by some tenths of an eV or more, which would move or add levels on the valence band's side.", "At a charge of +2, some of the holes are in a bond between the host's own O atoms. We have no sound result for such a bond in the perfect crystal, which may form it as readily, so a level at which it forms may be the host's rather than the guest's."]}, "run_times": ["HSE06 single point, with a search for lower states, in our DFT code (72 atoms): 142 s on 8 vCPUs (AMD EPYC).", "HSE06 relaxation, with a search for lower states, in our DFT code, 2 runs (72 atoms): 133 to 2,224 s each on 8 vCPUs (AMD EPYC, Intel Xeon).", "HSE06 band edges of the host in our DFT code (9 atoms): 10 s on 16 vCPUs (AMD EPYC).", "HSE06 relaxation of the host's own cell in our DFT code (9 atoms): 19 s on 8 vCPUs (AMD EPYC).", "HSE06 band edges of the host in our DFT code (9 atoms): 29 s on 8 vCPUs (Intel Xeon).", "HSE06 relaxation, with a search for lower states, in our DFT code, 9 runs (72 atoms): 17 to 49 s each on one H200.", "HSE06 relaxation, with a search for lower states, in our DFT code (72 atoms): 15 s on one H100.", "DD-RSH-CAM single point, with a search for lower states, in our DFT code (72 atoms): 212 s on 8 vCPUs (AMD EPYC).", "DD-RSH-CAM relaxation, with a search for lower states, in our DFT code, 2 runs (72 atoms): 233 to 4,632 s each on 8 vCPUs (AMD EPYC, Intel Xeon).", "DD-RSH-CAM band edges of the host in our DFT code (9 atoms): 22 s on 16 vCPUs (AMD EPYC).", "DD-RSH-CAM relaxation of the host's own cell in our DFT code (9 atoms): 56 s on 8 vCPUs (AMD EPYC).", "DD-RSH-CAM band edges of the host in our DFT code (9 atoms): 30 s on 8 vCPUs (AMD EPYC).", "DD-RSH-CAM relaxation, with a search for lower states, in our DFT code, 5 runs (72 atoms): 30 to 75 s each on one H100.", "DD-RSH-CAM relaxation, with a search for lower states, in our DFT code, 6 runs (72 atoms): 19 to 74 s each on one H200.", "HSE06 single point, with a search for lower states, in our DFT code (72 atoms): 11 s on one H200.", "DD-RSH-CAM single point, with a search for lower states, in our DFT code (72 atoms): 15 s on one H200.", "HSE06 single point of a reference in our DFT code, 2 runs (2 atoms): 10 to 11 s each on 8 vCPUs (AMD EPYC).", "r²SCAN single point, with a search for lower states, in our DFT code, 6 runs (72 atoms): 26 to 178 s each on 8 vCPUs (AMD EPYC).", "r²SCAN single point of a reference in our DFT code, 2 runs (2 atoms): 3 s each on 8 vCPUs (AMD EPYC)."]}